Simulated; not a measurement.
{"material": "amorphous SiO₂/largely crystalline HfO₂ with an oxide layer of 50% Ag and 50% Mg", "family": "dipole layers between amorphous silica and largely crystalline hafnia", "design": {"dopant": "Mg", "codopant": "Ag", "share": 50}, "added_cations_1e14_per_cm2": {"Ag": 3.63, "Mg": 3.63}, "method": "Learned potentials made this structure. NEP89 quenched the two films, and PET-MAD relaxed them, and then, with every mass set to 25 u, melted the middle of the stack at 5000 K, held it at 3200 K for 4.5 ps, cooled it to 1400 K in 9 ps and then to 100 K, and relaxed it. r²SCAN at 500 eV (PAW, Γ point, dipole correction) then relaxed it for up to 12 steps, towards 0.12 eV/Å. Atoms tagged 0 stayed where the potentials put them, and those tagged 2 moved as one body. The undoped stacks' and crystalline oxides' values were calculated beforehand in the DFT code, with the same PAW files. A threshold shift is the vacuum step of a blank, which is the same stack with a layer of HfO₂, less this stack's.", "check_against_measurements": "This method missed its check: for six elements, differences between mean shifts were 0.32 V off, where 0.25 was allowed and predicting no change gives 0.44. That supports a large change's direction, and not its size. The other quantities are unchecked. No measured shift was compared for Ag.", "limits": "There is no silicon channel, gate metal or fixed charge, and the layer was put at the interface by hand. The potentials have no explicit long-range electrostatics. PET-MAD's energies favour large dipoles more than r²SCAN's do, so it probably exaggerates differences between layers. The slab's free faces can set its gap. The melt's height is fixed by an assumed volume for each oxide, which the added thickness mostly repeats.", "note": "This is one small glass. Its step scatters from glass to glass by 0.6 to 1.2 V, depending on the layer, so only the mean of many is a prediction. A state's shares are as the DFT code divides it among the atoms, and another division would give other shares.", "zero_of_the_shifts": "The blank only adds HfO₂ to HfO₂, which should shift nothing, yet its vacuum step lies 0.26 ± 0.05 V from that of the stack with no layer, for an unknown cause. So the zero of these shifts is unsure by about that much, and those from the blank were mostly more negative than the measured ones.", "threshold_shift_of_all_cells_V": {"mean": -0.776, "standard_error": 0.081, "cells": 123, "mean_from_the_stack_with_no_layer": -0.506}, "r2SCAN": {"vacuum_step_hafnia_less_silica_eV": -0.814, "slab_gap_eV": 2.489, "highest_filled_state_shares": {"Si": 0.03, "O": 0.33, "Hf": 0.0, "Ag": 0.64, "Mg": 0.0}, "lowest_empty_state_shares": {"Si": 0.02, "O": 0.4, "Hf": 0.07, "Ag": 0.51, "Mg": 0.0}, "threshold_shift_V": -0.965, "largest_force_left_eV_per_angstrom": 0.395, "dopants": {"Ag": {"effective_coordination_number": 2.93, "oxygen_bond_angstrom": 2.283, "share_of_its_oxygens_on_Si": 0.58, "share_of_its_oxygens_on_Hf": 0.5}, "Mg": {"effective_coordination_number": 4.05, "oxygen_bond_angstrom": 2.031, "share_of_its_oxygens_on_Si": 0.92, "share_of_its_oxygens_on_Hf": 0.15}}, "Si_O_Si_bridges": 40, "oxygens_on_one_Si": 16, "O_O_bonds": 0}, "structure_from_the_learned_potentials": {"cell_angstrom": [10.5, 10.5, 28.0], "elements": "Si O O Si O O O O O O O O O O Si O O O O Si O Si O Si O O O Si O O Si O Si Si O O O O O Si O O Si Si Si Si Si O O O O O O Si Si O O O Si Si Si Si O O O O O O Si Si O O O O O Hf O O Hf Hf O O O Hf Hf O Hf O Hf O O Hf O O O O O O O O O O Hf Hf O Hf O Hf Hf Hf O O Hf O O O O O O O O Hf O O O O O O Hf O O Hf O Hf Hf O Hf O Hf Hf Hf O O O Ag Ag Mg Ag Mg Ag O O O O Mg O O Mg", "tags": "01100000110010110111111101010010011001101110101111100110110000110000011012222112121222122211122222122121112111112111221112112121122211112221212211111111111111", "positions_angstrom": [[5.218, 5.362, 7.867], [2.814, 3.329, 14.259], [8.967, 1.523, 10.464], [4.324, 3.213, 5.978], [1.137, 1.319, 5.794], [6.629, 0.207, 5.996], [0.399, 10.289, 7.948], [4.559, 6.758, 7.308], [1.282, 5.139, 9.025], [8.693, 8.49, 14.839], [2.836, 3.386, 5.336], [2.194, 7.564, 6.524], [0.472, 8.218, 10.035], [7.838, 1.337, 8.114], [1.301, 3.475, 9.083], [8.908, 10.361, 12.766], [4.456, 1.588, 6.107], [8.923, 9.533, 9.268], [0.484, 9.738, 14.029], [2.146, 4.508, 15.131], [5.604, 5.588, 9.435], [4.213, 9.994, 9.268], [3.25, 0.609, 9.912], [7.252, 4.389, 13.118], [0.028, 6.51, 5.376], [10.399, 7.052, 18.9], [10.154, 7.907, 7.529], [9.538, 9.085, 13.533], [5.563, 3.87, 5.102], [4.366, 4.037, 7.401], [3.616, 1.98, 13.868], [4.326, 9.26, 6.155], [7.028, 4.199, 5.804], [10.11, 5.112, 8.906], [2.725, 8.856, 12.925], [3.38, 8.829, 8.52], [7.637, 2.713, 6.012], [4.838, 9.134, 10.46], [6.273, 5.09, 14.165], [1.472, 2.885, 6.072], [6.978, 7.68, 10.824], [6.244, 9.65, 12.657], [6.307, 9.207, 11.14], [0.607, 7.782, 6.206], [10.186, 3.82, 13.64], [0.201, 0.11, 6.327], [1.893, 10.135, 13.325], [7.446, 2.858, 12.648], [9.702, 7.677, 12.776], [4.675, 6.602, 11.721], [1.484, 0.63, 11.952], [1.792, 2.91, 7.664], [9.182, 0.542, 6.015], [5.984, 6.246, 10.921], [8.206, 0.501, 9.499], [9.522, 5.233, 7.425], [9.232, 5.653, 10.101], [1.988, 2.769, 10.345], [10.381, 8.952, 8.761], [7.81, 1.194, 6.512], [5.103, 0.162, 6.548], [3.623, 8.076, 7.094], [10.146, 3.442, 9.185], [6.907, 10.478, 10.31], [5.194, 0.178, 8.156], [0.514, 9.245, 5.491], [6.644, 5.122, 7.099], [0.252, 3.848, 5.599], [9.777, 5.136, 5.838], [2.643, 1.494, 11.098], [8.83, 4.844, 13.72], [8.309, 4.967, 5.116], [1.626, 9.302, 17.179], [5.352, 8.464, 21.073], [5.353, 5.745, 20.889], [1.855, 7.0, 22.471], [1.854, 5.746, 20.889], [2.692, 0.694, 14.276], [7.126, 9.279, 16.035], [5.35, 1.744, 22.462], [7.002, 10.101, 19.262], [3.6, 0.451, 22.827], [3.598, 9.67, 19.213], [7.101, 9.582, 21.359], [0.102, 4.337, 21.376], [1.849, 3.22, 21.08], [10.351, 8.338, 17.472], [7.098, 2.892, 22.896], [8.849, 1.744, 22.465], [8.852, 3.223, 21.084], [7.82, 3.037, 15.555], [6.275, 2.042, 16.164], [3.129, 1.655, 18.469], [7.101, 8.146, 22.893], [1.845, 0.496, 20.876], [8.856, 5.751, 20.895], [8.848, 0.498, 20.876], [1.854, 8.466, 21.073], [0.112, 4.255, 19.186], [0.1, 2.891, 22.898], [5.35, 0.494, 20.875], [0.51, 1.719, 17.981], [3.602, 4.334, 21.369], [1.832, 0.123, 18.617], [9.532, 4.782, 16.712], [5.399, 4.431, 18.448], [3.603, 8.148, 22.892], [1.837, 3.317, 18.489], [9.115, 5.585, 18.625], [9.524, 2.825, 16.488], [7.274, 4.708, 19.152], [3.51, 4.268, 19.21], [5.353, 6.998, 22.472], [5.4, 4.018, 16.466], [1.775, 3.967, 16.628], [8.257, 1.938, 17.768], [7.098, 0.45, 22.832], [3.605, 5.703, 22.844], [5.714, 2.348, 18.242], [7.262, 0.453, 15.076], [3.715, 1.946, 12.214], [3.603, 9.583, 21.355], [8.529, 7.008, 17.024], [8.796, 9.664, 17.241], [7.103, 5.703, 22.849], [0.455, 7.202, 15.882], [8.853, 8.469, 21.081], [5.686, 10.495, 16.966], [8.768, 0.411, 18.809], [5.352, 3.219, 21.077], [0.11, 5.704, 22.852], [1.848, 1.744, 22.464], [10.278, 2.55, 14.637], [5.117, 0.544, 18.778], [5.128, 5.895, 15.644], [3.17, 5.756, 15.207], [0.104, 9.585, 21.357], [0.097, 0.45, 22.832], [8.855, 7.001, 22.477], [9.344, 6.428, 15.26], [7.102, 4.337, 21.374], [0.013, 9.799, 19.219], [3.6, 2.892, 22.893], [0.107, 8.147, 22.891], [3.461, 7.185, 19.045], [4.761, 8.038, 13.55], [8.801, 3.507, 10.821], [2.604, 7.553, 10.928], [9.273, 7.425, 10.925], [2.557, 8.15, 15.311], [5.924, 7.764, 15.475], [4.974, 6.223, 17.642], [5.061, 1.917, 14.535], [0.748, 4.926, 14.301], [10.053, 1.266, 12.061], [10.274, 3.274, 12.152], [7.03, 5.156, 11.646], [7.144, 0.854, 13.161]]}, "structure_after_r2SCAN": {"cell_angstrom": [10.5, 10.5, 28.0], "elements": "Si O O Si O O O O O O O O O O Si O O O O Si O Si O Si O O O Si O O Si O Si Si O O O O O Si O O Si Si Si Si Si O O O O O O Si Si O O O Si Si Si Si O O O O O O Si Si O O O O O Hf O O Hf Hf O O O Hf Hf O Hf O Hf O O Hf O O O O O O O O O O Hf Hf O Hf O Hf Hf Hf O O Hf O O O O O O O O Hf O O O O O O Hf O O Hf O Hf Hf O Hf O Hf Hf Hf O O O Ag Ag Mg Ag Mg Ag O O O O Mg O O Mg", "tags": "01100000110010110111111101010010011001101110101111100110110000110000011012222112121222122211122222122121112111112111221112112121122211112221212211111111111111", "positions_angstrom": [[5.218, 5.362, 7.867], [2.633, 3.359, 14.128], [8.964, 1.534, 10.414], [4.324, 3.213, 5.978], [1.137, 1.319, 5.794], [6.629, 0.207, 5.996], [0.399, 10.289, 7.948], [4.559, 6.758, 7.308], [1.261, 5.183, 9.0], [8.764, 8.758, 14.958], [2.836, 3.386, 5.336], [2.194, 7.564, 6.524], [0.415, 8.227, 10.071], [7.838, 1.337, 8.114], [1.288, 3.521, 9.051], [8.915, 10.402, 12.727], [4.456, 1.588, 6.107], [8.9, 9.527, 9.218], [0.546, 9.601, 13.83], [1.998, 4.587, 14.965], [5.565, 5.584, 9.422], [4.188, 10.012, 9.256], [3.193, 0.635, 9.833], [7.178, 4.36, 13.009], [0.028, 6.51, 5.376], [9.907, 7.216, 18.686], [10.154, 7.907, 7.529], [9.498, 9.137, 13.526], [5.563, 3.87, 5.102], [4.366, 4.037, 7.401], [3.466, 2.025, 13.765], [4.326, 9.26, 6.155], [7.028, 4.199, 5.804], [10.094, 5.141, 8.905], [2.792, 9.096, 12.475], [3.38, 8.829, 8.52], [7.637, 2.713, 6.012], [4.826, 9.202, 10.47], [6.16, 5.114, 13.977], [1.472, 2.885, 6.072], [6.937, 7.672, 10.793], [6.28, 9.581, 12.683], [6.29, 9.192, 11.146], [0.607, 7.782, 6.206], [10.103, 3.903, 13.451], [0.201, 0.11, 6.327], [1.864, 10.188, 13.123], [7.399, 2.848, 12.474], [9.408, 7.621, 12.91], [4.631, 6.614, 11.704], [1.383, 0.735, 11.837], [1.792, 2.91, 7.664], [9.182, 0.542, 6.015], [5.929, 6.249, 10.9], [8.201, 0.487, 9.486], [9.522, 5.233, 7.425], [9.196, 5.685, 10.076], [2.014, 2.861, 10.303], [10.381, 8.952, 8.761], [7.81, 1.194, 6.512], [5.103, 0.162, 6.548], [3.623, 8.076, 7.094], [10.137, 3.47, 9.149], [6.933, 10.48, 10.363], [5.194, 0.178, 8.156], [0.514, 9.245, 5.491], [6.644, 5.122, 7.099], [0.252, 3.848, 5.599], [9.777, 5.136, 5.838], [2.596, 1.538, 11.005], [8.734, 4.874, 13.544], [8.309, 4.967, 5.116], [1.148, 9.53, 16.968], [4.909, 8.639, 20.88], [4.91, 5.92, 20.695], [1.412, 7.175, 22.277], [1.411, 5.921, 20.695], [2.564, 0.722, 14.168], [6.85, 9.405, 15.801], [4.907, 1.919, 22.269], [6.558, 10.3, 19.114], [3.157, 0.626, 22.633], [3.166, 9.831, 18.994], [6.658, 9.757, 21.166], [-0.341, 4.512, 21.183], [1.406, 3.394, 20.887], [9.92, 8.457, 17.229], [6.656, 3.067, 22.703], [8.406, 1.919, 22.271], [8.409, 3.398, 20.89], [7.592, 3.162, 15.226], [6.115, 2.176, 16.039], [2.718, 1.821, 18.321], [6.658, 8.321, 22.699], [1.402, 0.671, 20.682], [8.413, 5.926, 20.701], [8.406, 0.672, 20.682], [1.411, 8.641, 20.879], [-0.292, 4.397, 18.999], [-0.344, 3.066, 22.704], [4.907, 0.668, 20.681], [0.111, 1.9, 17.759], [3.159, 4.509, 21.176], [1.366, 0.322, 18.426], [9.301, 4.834, 16.496], [5.035, 4.538, 18.267], [3.16, 8.323, 22.698], [1.474, 3.512, 18.329], [8.73, 5.689, 18.377], [9.255, 2.901, 16.224], [6.889, 4.819, 18.954], [3.133, 4.442, 19.007], [4.91, 7.173, 22.278], [5.236, 4.133, 16.289], [1.582, 4.105, 16.457], [7.878, 1.985, 17.411], [6.656, 0.625, 22.638], [3.162, 5.878, 22.65], [5.35, 2.466, 18.074], [7.12, 0.593, 14.933], [3.661, 1.958, 12.132], [3.16, 9.758, 21.162], [8.172, 7.004, 16.717], [8.251, 9.65, 17.253], [6.66, 5.878, 22.656], [0.257, 7.185, 15.831], [8.41, 8.644, 20.888], [5.408, 10.575, 16.776], [8.329, 0.556, 18.64], [4.909, 3.394, 20.884], [-0.333, 5.879, 22.659], [1.406, 1.919, 22.27], [10.125, 2.605, 14.426], [4.718, 0.68, 18.554], [4.994, 5.946, 15.369], [3.037, 5.818, 14.969], [-0.339, 9.76, 21.164], [-0.346, 0.625, 22.639], [8.412, 7.176, 22.284], [9.191, 6.501, 15.016], [6.658, 4.512, 21.181], [-0.427, 9.982, 19.03], [3.157, 3.067, 22.699], [-0.336, 8.322, 22.697], [3.817, 7.873, 18.34], [4.38, 8.478, 13.689], [8.693, 3.512, 10.712], [2.641, 7.362, 10.821], [9.189, 7.416, 10.954], [2.399, 8.133, 15.581], [5.808, 7.801, 15.156], [4.793, 6.336, 17.369], [4.889, 1.996, 14.439], [0.63, 5.012, 14.114], [9.996, 1.371, 12.032], [10.235, 3.369, 11.973], [6.986, 5.139, 11.54], [7.114, 0.882, 13.002]]}, "run_times": ["melt and quench of 2 cells with the learned potential PET-MAD, 64 runs (158 atoms): 2,712 to 5,168 s each on 4 vCPUs (AMD EPYC, Intel Xeon).", "r²SCAN relaxation, 124 runs (158 atoms): 103 to 993 s each on 16 vCPUs (AMD EPYC, Intel Xeon).", "HSE06 single point, 3 runs (158 atoms): 887 to 1,082 s each on 16 vCPUs (Intel Xeon)."]}